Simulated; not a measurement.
{"property": "hyperfine couplings of a paramagnetic defect, as ESR and ENDOR would see them", "host": "zinc-blende GaP", "formula": "GaP", "defect": "Si on a site of Ga next to Te on a site of P", "symbol": "Si_Ga–Te_P", "charge": 1, "spin_S": "1/2", "method": "Every coupling is calculated by DFT, and not measured, in the plane-wave PAW program VASP 6.6.1 (a patched build), with the tensors as in Szász, Hornos, Marsman and Gali (Phys. Rev. B 88, 075202). Each is under its method's name: the screened hybrid HSE06; DD-PBE0, an unscreened hybrid with a share of 1/ε∞ = 0.107 of exact exchange (with ε∞ from r²SCAN in our DFT code); the meta-GGA r²SCAN; or the GGA PBEsol. With less exact exchange a trapped carrier tends to spread further. The cell has 216 sites, on r²SCAN's lattice from our DFT code, with one mean-value k-point, a cutoff of 280 eV and the PAW files Ga_GW, P_GW, Si_GW and Te_GW. The starting structure and the spin came from an earlier search over sites, shapes and spins, in r²SCAN and HSE06 in our DFT code. HSE06 relaxed it at that spin, aiming at forces under 0.05 eV/Å. Each method was then made self-consistent at that one structure and spin, from HSE06's orbitals. To show the one k-point's error, which is probably smaller in the hybrids, PBEsol was also run on a 2×2×2 Monkhorst–Pack mesh. It leaves out the frozen core's polarisation at Ga, P, Si and Te. No quadrupole coupling is given for Ga, as the field gradient there depends too much on the PAW file or on spin–orbit coupling. The calculation is scalar-relativistic, with no spin–orbit coupling, and so has no g shift and no orbital term. It has no vibrations either. Nuclear spins, moments and abundances are from EasySpin's table, after Stone (IAEA INDC(NDS)-0658 and 0650).", "lab_check": "For nuclei other than transition-metal guests' own, the method passed its check against 73 measured couplings of 45 centres: HSE06's median error in a coupling's size was 7%, with 65 within 30%. DD-PBE0's was 7%, r²SCAN's 10% and PBEsol's 19%. HSE06's median error in 16 measured quadrupole couplings' sizes was 8%, and 58 of 71 centres had the point group of their source's model. Signs weren't checked, and many of the measured values were read from abstracts or from others' tables. Another 8 measured centres have no finished calculation.", "known_error": "In tests in HSE06 on a few centres, the largest coupling of the atom with the most spin changed by up to 7% in a cell twice as large (5 centres, in SiC, AlN, Si₃N₄ and HfO₂), by up to 3% with a higher cutoff and finer grids (9 centres), and by under 1% when relaxed further (10). In the first two of those tests, weaker couplings changed by up to 11% and 6%. All of those were at the Γ point. For five more centres in smaller cells of InGaZnO₄, In₂O₃ and ZnO, three of them at a mean-value point, the higher cutoff and finer grids changed none by over 4%. In narrower gaps the spin reaches further, and the errors are larger: for Se⁺ in Si, in PBEsol, 512 sites on a mesh changed the nearest Si's coupling by about 20%, and a weaker one by over a factor of two. Each PAW file was tested on a few small radicals or free ions, against all-electron X2C in PySCF in the same functional, with the coupling's operator by our own code. Each isotope below has VASP's error in a for the worst test with s-like spin, and for the worst with pure p or d spin, whose a comes from polarisation alone, where there was such a test. Those errors are percentages of the all-electron HSE06 value, and a positive one lies on the side away from zero. With p or d spin, much of r²SCAN's and PBEsol's difference from HSE06 in a is this error in the core's treatment, so b and the atoms' spins compare the functionals more fairly. The field gradients weren't tested in that way. Quadrupole couplings of B, Zn, Ga, Ge and In may be somewhat off. Searching 61 defects again, with three times the random moves, found a lower state at 7 of their 183 stable charges (4%).", "definitions": "Couplings are for H = S·A·I, with the state's whole spin S, and include the sign of the isotope's magnetic moment. The isotropic part a is the contact term. The axial part b is half of the dipolar principal value of largest size, so an axial tensor has a + 2b along its axis and a − b across it. At g = 2, 28.0 MHz splits a line by 1 mT. Vzz is the electric field gradient's principal value of largest size, and η is |Vxx − Vyy|/|Vzz|. In the methods other than HSE06, b and Vzz are from the principal values whose axes lie nearest to HSE06's. An atom's spin is the net spin, in electrons, of all the space that is nearer to it than to any other atom, so a vacancy's is shared among its neighbours. The parts by angular momentum are those within its PAW sphere, which misses much of a diffuse orbital and can take in some of a neighbour's. Places are in Å from the defect's middle. They and the axes are in the Cartesian frame of the primitive cell below. A small v is a vacancy.", "notes": ["In the search this charge was never the lowest, at any Fermi level in the gap, so it would be seen only out of equilibrium, as after light or irradiation."], "structure_in_HSE06": {"in_words": "One Te lies on a 4-fold site of P, with 3 Ga at 2.64 Å and 1 Si at 2.87 Å. One Si lies 0.70 Å from a 4-fold site of Ga, with 3 P at 2.24 Å and 1 Te at 2.87 Å. Those two atoms are 2.87 Å apart.", "atoms_as_element_x_y_z_spin": ["Te -0.83 0.83 -0.83 0.04", "Si 0.83 -0.83 0.83 0.41", "P 1.81 0.93 1.81 0.04", "P -0.93 -1.81 1.81 0.04", "P 1.81 -1.81 -0.93 0.04", "Ga 0.54 2.43 -2.43 0.01", "Ga -2.43 -0.54 -2.43 0.01", "Ga -2.43 2.43 0.54 0.01"]}, "spin_on_all_atoms_by_element": {"HSE06": {"Ga": 0.28, "P": 0.27, "Si": 0.41, "Te": 0.04}, "DD-PBE0": {"Ga": 0.29, "P": 0.28, "Si": 0.39, "Te": 0.03}, "r²SCAN": {"Ga": 0.28, "P": 0.28, "Si": 0.41, "Te": 0.03}, "PBEsol": {"Ga": 0.33, "P": 0.31, "Si": 0.34, "Te": 0.03}, "PBEsol on the mesh": {"Ga": 0.32, "P": 0.3, "Si": 0.34, "Te": 0.04}}, "isotopes": {"¹²⁵Te": {"I": "1/2", "γ/2π_MHz/T": -13.545, "natural_abundance_percent": 7.07, "tests_on_radicals": {"with s-like spin": {"all_electron_a_in_HSE06_MHz": -3150, "VASP's_error_percent": {"HSE06": -4, "r²SCAN": -17, "PBEsol": 0}}, "with pure p spin": {"all_electron_a_in_HSE06_MHz": 307, "VASP's_error_percent": {"HSE06": 92, "r²SCAN": 212, "PBEsol": 50}}, "VASP's_error_in_b_in_HSE06_percent": 3}}, "²⁹Si": {"I": "1/2", "γ/2π_MHz/T": -8.465, "natural_abundance_percent": 4.6832, "tests_on_radicals": {"with s-like spin": {"all_electron_a_in_HSE06_MHz": -416, "VASP's_error_percent": {"HSE06": 1, "r²SCAN": -5, "PBEsol": 2}}, "with pure p spin": {"all_electron_a_in_HSE06_MHz": -145, "VASP's_error_percent": {"HSE06": 3, "r²SCAN": -15, "PBEsol": 8}}, "VASP's_error_in_b_in_HSE06_percent": -1}}, "³¹P": {"I": "1/2", "γ/2π_MHz/T": 17.251, "natural_abundance_percent": 100.0, "tests_on_radicals": {"with s-like spin": {"all_electron_a_in_HSE06_MHz": 1159, "VASP's_error_percent": {"HSE06": 2, "r²SCAN": -4, "PBEsol": 3}}, "with pure p spin": {"all_electron_a_in_HSE06_MHz": 131, "VASP's_error_percent": {"HSE06": 14, "r²SCAN": -21, "PBEsol": 31}}, "VASP's_error_in_b_in_HSE06_percent": -1}}, "⁶⁹Ga": {"I": "3/2", "γ/2π_MHz/T": 10.248, "Q_barn": 0.171, "natural_abundance_percent": 60.108, "tests_on_radicals": {"with s-like spin": {"all_electron_a_in_HSE06_MHz": 1783, "VASP's_error_percent": {"HSE06": 1, "r²SCAN": -4, "PBEsol": 1}}, "with pure p spin": {"all_electron_a_in_HSE06_MHz": -310, "VASP's_error_percent": {"HSE06": 6, "r²SCAN": 39, "PBEsol": 2}}, "VASP's_error_in_b_in_HSE06_percent": 3}}}, "about_the_shells": "No symmetry was imposed on the runs. The approximate point group has those of the crystal's operations that keep the nearby atoms within 0.07 Å (0.2 Å in a flexible network, if its bonds match), and the main spins and their couplings within 15%, in HSE06 or on a mesh if one was run. Spins and tensors are averaged over it, since the supercell and its k-point often have less symmetry than the defect. Where they split like nuclei by more than that, the group found is too low. A shell is the nuclei of one element that lie about as far from the defect's middle and whose principal values match within about 5% of the largest, by symmetry or by chance. Its values are their mean, and its place, neighbours and axis are those of one of them. Only the defect's own atoms, those with the most spin and the most strongly coupled are given, and none that lies nearly as close to the defect's image in the next cell. The values are for one frozen structure, whose spin can be gathered on fewer atoms than ESR finds. A real centre that hops or tunnels between like distortions shows their average, and one on another of the host's sites may differ.", "approximate_point_group": "C3v", "shells": [{"nucleus": "¹²⁵Te", "count": 1, "role": "the defect's own", "place_Å": "-0.83 0.83 -0.83", "from_the_nearest_atom_with_the_most_spin_Å": 2.87, "neighbours": "3 Ga at 2.64 Å and 1 Si at 2.87 Å", "spin_on_each_atom": {"HSE06": 0.037, "DD-PBE0": 0.034, "r²SCAN": 0.033, "PBEsol": 0.031, "PBEsol on the mesh": 0.035}, "spin_in_its_sphere_in_HSE06": {"s": 0.016, "p": 0.016, "d": 0.002}, "isotropic_a_MHz": {"HSE06": -1209, "DD-PBE0": -1175, "r²SCAN": -1183, "PBEsol": -1126, "PBEsol on the mesh": -1221}, "axial_b_MHz": {"HSE06": -26.8, "DD-PBE0": -24.7, "r²SCAN": -21.9, "PBEsol": -20.9, "PBEsol on the mesh": -22.5}, "principal_values_in_HSE06_MHz": [-1263, -1182, -1182], "axis_of_b_in_HSE06": "0.58 -0.58 0.58"}, {"nucleus": "²⁹Si", "count": 1, "role": "the defect's own and the one with the most spin in HSE06", "place_Å": "0.83 -0.83 0.83", "neighbours": "3 P at 2.24 Å and 1 Te at 2.87 Å", "spin_on_each_atom": {"HSE06": 0.411, "DD-PBE0": 0.385, "r²SCAN": 0.409, "PBEsol": 0.335, "PBEsol on the mesh": 0.345}, "spin_in_its_sphere_in_HSE06": {"s": 0.027, "p": 0.135, "d": 0.007}, "isotropic_a_MHz": {"HSE06": -228, "DD-PBE0": -220, "r²SCAN": -270, "PBEsol": -217, "PBEsol on the mesh": -173}, "axial_b_MHz": {"HSE06": -46.8, "DD-PBE0": -43.5, "r²SCAN": -46.7, "PBEsol": -36.9, "PBEsol on the mesh": -39.3}, "principal_values_in_HSE06_MHz": [-321, -181, -181], "axis_of_b_in_HSE06": "0.58 -0.58 0.58"}, {"nucleus": "³¹P", "count": 3, "place_Å": "1.81 -1.81 -0.93", "from_the_nearest_atom_with_the_most_spin_Å": 2.24, "neighbours": "1 Si at 2.24 Å and 3 Ga at 2.37 to 2.39 Å", "spin_on_each_atom": {"HSE06": 0.044, "DD-PBE0": 0.046, "r²SCAN": 0.044, "PBEsol": 0.047, "PBEsol on the mesh": 0.042}, "spin_in_its_sphere_in_HSE06": {"s": 0.009, "p": 0.006, "d": 0.007}, "isotropic_a_MHz": {"HSE06": 198, "DD-PBE0": 202, "r²SCAN": 207, "PBEsol": 201, "PBEsol on the mesh": 171}, "axial_b_MHz": {"HSE06": 5.56, "DD-PBE0": 5.91, "r²SCAN": 5.01, "PBEsol": 6.03, "PBEsol on the mesh": 4.85}, "principal_values_in_HSE06_MHz": [209, 193, 192], "axis_of_b_in_HSE06": "-0.31 0.31 0.90"}, {"nucleus": "⁶⁹Ga", "count": 3, "place_Å": "3.18 -3.18 0.44", "from_the_nearest_atom_with_the_most_spin_Å": 3.35, "neighbours": "4 P at 2.35 to 2.37 Å", "spin_on_each_atom": {"HSE06": 0.024, "DD-PBE0": 0.023, "r²SCAN": 0.021, "PBEsol": 0.023, "PBEsol on the mesh": 0.024}, "spin_in_its_sphere_in_HSE06": {"s": 0.004, "p": -0.001, "d": 0.007}, "isotropic_a_MHz": {"HSE06": 70.2, "DD-PBE0": 72.2, "r²SCAN": 77.2, "PBEsol": 72.6, "PBEsol on the mesh": 65.0}, "axial_b_MHz": {"HSE06": 0.92, "DD-PBE0": 0.9, "r²SCAN": 1.0, "PBEsol": 0.97, "PBEsol on the mesh": 1.11}, "principal_values_in_HSE06_MHz": [72.0, 69.7, 68.9], "axis_of_b_in_HSE06": "-0.06 0.06 1.00"}, {"nucleus": "⁶⁹Ga", "count": 6, "place_Å": "-2.31 -3.16 0.39", "from_the_nearest_atom_with_the_most_spin_Å": 3.93, "neighbours": "4 P at 2.35 to 2.39 Å", "spin_on_each_atom": {"HSE06": 0.017, "DD-PBE0": 0.018, "r²SCAN": 0.017, "PBEsol": 0.018, "PBEsol on the mesh": 0.017}, "spin_in_its_sphere_in_HSE06": {"s": 0.003, "p": 0.008, "d": 0.002}, "isotropic_a_MHz": {"HSE06": 51.5, "DD-PBE0": 53.5, "r²SCAN": 52.1, "PBEsol": 50.9, "PBEsol on the mesh": 46.0}, "axial_b_MHz": {"HSE06": 4.06, "DD-PBE0": 4.04, "r²SCAN": 4.21, "PBEsol": 3.9, "PBEsol on the mesh": 3.8}, "principal_values_in_HSE06_MHz": [59.6, 47.5, 47.4], "axis_of_b_in_HSE06": "0.13 0.68 0.73"}, {"nucleus": "³¹P", "count": 3, "place_Å": "4.53 0.94 4.53", "from_the_nearest_atom_with_the_most_spin_Å": 5.52, "neighbours": "4 Ga at 2.36 Å", "spin_on_each_atom": {"HSE06": 0.011, "DD-PBE0": 0.011, "r²SCAN": 0.012, "PBEsol": 0.011, "PBEsol on the mesh": 0.011}, "spin_in_its_sphere_in_HSE06": {"s": 0.002, "p": 0.005}, "isotropic_a_MHz": {"HSE06": 44.0, "DD-PBE0": 45.0, "r²SCAN": 46.5, "PBEsol": 49.4, "PBEsol on the mesh": 53.4}, "axial_b_MHz": {"HSE06": 3.26, "DD-PBE0": 3.22, "r²SCAN": 3.41, "PBEsol": 3.03, "PBEsol on the mesh": 3.01}, "principal_values_in_HSE06_MHz": [50.5, 40.8, 40.6], "axis_of_b_in_HSE06": "0.62 0.48 0.62"}, {"nucleus": "³¹P", "count": 6, "caution": "Some of these results are doubtful; see the notes after them.", "place_Å": "4.50 3.66 1.79", "from_the_nearest_atom_with_the_most_spin_Å": 5.88, "neighbours": "4 Ga at 2.36 to 2.37 Å", "spin_on_each_atom": {"HSE06": 0.005, "DD-PBE0": 0.005, "r²SCAN": 0.005, "PBEsol": 0.006, "PBEsol on the mesh": 0.005}, "spin_in_its_sphere_in_HSE06": {"s": 0.001, "p": 0.001}, "isotropic_a_MHz": {"HSE06": 16.2, "DD-PBE0": 18.3, "r²SCAN": 18.2, "PBEsol": 21.7, "PBEsol on the mesh": 13.4}, "axial_b_MHz": {"HSE06": 0.99, "DD-PBE0": 1.08, "r²SCAN": 1.07, "PBEsol": 1.06, "PBEsol on the mesh": 1.05}, "principal_values_in_HSE06_MHz": [18.1, 15.4, 14.9], "axis_of_b_in_HSE06": "0.54 0.53 0.65", "notes_on_the_results": {"caution": ["Between the one k-point and the mesh, PBEsol differs by over a third in this shell's largest hyperfine coupling, so every method is rough there."]}}, {"nucleus": "⁶⁹Ga", "count": 6, "caution": "Some of these results are doubtful; see the notes after them.", "place_Å": "5.87 5.03 0.42", "from_the_nearest_atom_with_the_most_spin_Å": 7.74, "neighbours": "4 P at 2.36 to 2.37 Å", "spin_on_each_atom": {"HSE06": 0.003, "DD-PBE0": 0.003, "r²SCAN": 0.003, "PBEsol": 0.004, "PBEsol on the mesh": 0.003}, "spin_in_its_sphere_in_HSE06": {"s": 0.001, "p": 0.001}, "isotropic_a_MHz": {"HSE06": 13.8, "DD-PBE0": 16.8, "r²SCAN": 16.1, "PBEsol": 21.9, "PBEsol on the mesh": 9.07}, "axial_b_MHz": {"HSE06": 0.51, "DD-PBE0": 0.58, "r²SCAN": 0.61, "PBEsol": 0.69, "PBEsol on the mesh": 0.46}, "principal_values_in_HSE06_MHz": [14.8, 13.4, 13.2], "axis_of_b_in_HSE06": "-0.11 -0.46 0.88", "notes_on_the_results": {"caution": ["Between the one k-point and the mesh, PBEsol differs by over a third in this shell's largest hyperfine coupling, so every method is rough there."]}}], "agreement_between_methods": {"about": "Each is against HSE06. The overlap is 1 − Σ|s − s′|/Σ(|s| + |s′|) over all atoms, and is 1 where their spins are the same. The counts and the mean are over the shells above that have a principal value of 5 MHz or more in HSE06, and the mean is of the changes' sizes, in the principal value whose axis lies nearest to that of HSE06's largest.", "DD-PBE0": {"overlap_of_the_atoms'_spins": 0.97, "shells_with_the_same_sign_of_a": "8 of 8", "same_strongest_shell": true, "mean_change_in_the_largest_principal_value_percent": 6}, "r²SCAN": {"overlap_of_the_atoms'_spins": 0.98, "shells_with_the_same_sign_of_a": "8 of 8", "same_strongest_shell": true, "mean_change_in_the_largest_principal_value_percent": 8}, "PBEsol": {"overlap_of_the_atoms'_spins": 0.91, "shells_with_the_same_sign_of_a": "8 of 8", "same_strongest_shell": true, "mean_change_in_the_largest_principal_value_percent": 15}}, "host_crystal": {"space_group": "F-43m", "primitive_cell_Å": ["2.7260 -2.7260 0.0000", "-2.7260 0.0000 -2.7260", "2.7260 2.7260 0.0000"], "supercell_matrix": [[-3, -6, -3], [-3, 0, 3], [-3, 0, -3]], "nearest_image_Å": 16.4}, "run_times": ["a rough start in PBEsol or PBEsol+U, an HSE06 relaxation, and the couplings in HSE06 and then in the three other methods, and in PBEsol on a mesh, in VASP (216 atoms): 3,722 s on 32 vCPUs (Intel Xeon)."]}